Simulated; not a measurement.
{"formula": "AgGaTe2", "space_group": "I-42d", "property": "sound speeds, the Debye temperature, and rough estimates of the thermal conductivity", "method": {"name": "Christoffel's equation for sound, starting from the crystal as relaxed in vdW-DF2", "program": "VASP 6.6.1", "run_in": "vdW-DF2", "by_quantity": ["Debye temperature, longitudinal speed of sound, transverse speed of sound: vdW-DF2, from the elastic constants"], "in_general": "The elastic constants, from strained cells in the ground state's own method, give the speeds and the Debye temperature. Cahill's model gives the conductivity of a glass, and Slack's formula a rough one for the crystal, with no scattering calculated and the anharmonicity guessed from Poisson's ratio. In our test on 51 measured crystals, with r²SCAN's elastic constants, Slack's was typically off by a factor of 2.6, either way. The ground state's own program gives the stresses. Our own scripts fit the elastic constants to them, and apply the published formulas."}, "values": {"longitudinal_sound_speed_of_a_polycrystal_in_km/s": 3.07, "shear_sound_speed_of_a_polycrystal_in_km/s": 1.58, "Debye_mean_of_the_sound_speeds_in_km/s": 1.75, "highest_sound_speed_in_any_direction_in_km/s": 3.27, "lowest_sound_speed_in_any_direction_in_km/s": 1.22, "acoustic_impedance_of_a_polycrystal_in_MRayl": 15.7, "Debye_temperature_from_the_elastic_constants_in_K": 160, "least_lattice_thermal_conductivity_at_300_K_by_Cahill's_model_in_W/(m_K)": 0.32, "lattice_thermal_conductivity_at_300_K_by_Slack's_formula_in_W/(m_K)": 1.0}, "structure": {"cell": {"a": 6.645, "c": 12.701}, "sites": [["Ag", "4a", 0, 0, 0], ["Ga", "4b", 0, 0, 0.5], ["Te", "8d", 0.2681, 0.25, 0.125]], "relaxed_in": "vdW-DF2", "starting_structure": "a measured one from the Crystallography Open Database"}, "notes_on_the_results": {"notes": ["Sound, from the elastic constants by VASP's vdW-DF2: in a polycrystal 3.07 km/s lengthwise and 1.58 in shear, from a bulk modulus of 31.1 GPa, a shear modulus of 12.8 GPa and a density of 5.13 g/cm³. Its acoustic impedance is 15.7 MRayl.", "The three waves' speeds in km/s are 2.90, 1.87 and 1.85 along a; 2.77, 1.87 and 1.87 along c. Over all directions they range from 1.22 to 3.27.", "Debye temperature: 160 K, from a mean speed of 1.75 km/s, which is over the single crystal's directions and weights the slowest waves most.", "Cahill's model gives 0.32 W/(m K) at 300 K for the conductivity that its lattice would have as a glass, which is roughly the least that it could have.", "Slack's formula gives 1 W/(m K) at 300 K, for 8 atoms in the primitive cell and a Grüneisen parameter of 1.89, which is only guessed from Poisson's ratio, 0.32. No scattering of phonons was calculated."]}, "run_times": {"this_calculation": ["The learned potential PET-OMat, finite-difference Hessian to precondition DFT's relaxation, 4 runs (8 atoms): 12 s each on 4 vCPUs (Intel Xeon), summing to 48 s.", "VASP, vdW-DF2 relaxation in a fixed cell for the elastic constants, 4 runs (8 atoms, 10×10×10 k-mesh): from 13 min (3 steps) to 42 min (4 steps) on 16 vCPUs, summing to 97 min.", "Together these used 26 vCPU-hours."]}}